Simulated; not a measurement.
{"formula": "Fe3Ga", "space_group": "Pm-3m", "property": "magnetic ground state among collinear orders", "method": {"name": "r²SCAN", "program": "dft", "known_error": "On metals of V to Ni other than oxides and halides in our tests, it told rightly whether a magnet has a net moment or is an antiferromagnet in 82 of 96, made strong magnets' net moments 14% too large on average, and gave moments to 13 of 22 that have no magnetic order."}, "notes": ["The moments are spins alone, and a site's is that within a sphere whose radius is about 0.4 of its atom's shortest bond.", "Moments that are too large can reverse the polarisation's sign, as they do in iron.", "In our tests r²SCAN made most magnetic metals' net moments too large, a few by over half. A weak moment can be several times too large, and even a large one may not be real."], "caution": "Some of these results are doubtful; see the notes after them.", "structure": {"cell": {"a": 3.642}, "sites": [["Fe", "3c", 0, 0.5, 0.5], ["Ga", "1a", 0, 0, 0]], "relaxed_in": "r²SCAN", "starting_structure": "a measured one from the Crystallography Open Database"}, "values": {"magnetic_order": "ferromagnetic", "kind_of_order_is_decided_in_this_method": true, "net_moment_μB_per_formula_unit": 7.27, "magnetisation_T": 1.75, "site_moments_μB": {"Fe": 2.6, "Ga": -0.17}, "spin_polarisation_at_fermi_level_percent": -48, "list_of_orders": [{"order": "parallel spins", "energy_meV_per_magnetic_atom": 0}, {"order": "spins opposed in 1/3 of the Fe–Fe pairs at 2.57 Å and 1/3 at 3.64 Å", "energy_meV_per_magnetic_atom": 178}, {"order": "spins opposed in 1/4 of the Fe–Fe pairs at 2.57 Å and half at 3.64 Å", "energy_meV_per_magnetic_atom": 191}, {"order": "spins opposed in half of the Fe–Fe pairs at 2.57 Å and 2/3 at 3.64 Å", "energy_meV_per_magnetic_atom": 288}]}, "measured": ["Measured on Fe3Ga (Fm-3m): ordered moment 1.7 μB (for Fe).", "Measured on Fe3Ga (Fm-3m): ordered moment 2.5 μB (for Fe).", "Measured on Fe3Ga (Fm-3m): ordered moment 1.5 μB (for Fe, 298 K, site A)."], "ground_state": {"method": "r²SCAN", "program": "dft", "energy_above_hull_meV_per_atom": 0}, "notes_on_the_results": {"notes": ["By their coarse meshes of k-points, the list's energies can be several meV off.", "The polarisation is averaged over about 0.1 eV, and is negative since it favours the minority spin.", "Only estimates put some other structures of this formula higher, so one may still be lower. They rest partly on a stored DFT result in the DFT code's r²SCAN, and partly on a structure that a learned potential relaxed, and DFT didn't.", "This is the lowest state found from eight collinear starts. The list's distances and energies, per Fe, are from rougher runs with fewer k-points, on the structure relaxed from parallel spins. With the two compared states relaxed and with the full k-points, the best other state lies 155 meV per Fe higher. The list leaves out further states, from +348 up."]}}